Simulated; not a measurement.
{"formula": "Sb2AsSe2", "space_group": "C2/m", "property": "vacancy", "of": {"defect": "As vacancy", "charge": 0}, "method": {"name": "r²SCAN+rVV10 supercell, relaxed in a fixed cell", "program": "dft", "known_error": "In 25 pure metals the vacancy's energy was 0.3 eV from the measured one on average and up to 1.1 eV off, and five vacancies other than O's in compounds with a gap were 0.2 to 1.1 eV too low; no alloy or metallic compound was checked, and of magnetic compounds only two oxides, whose O vacancies were 0.3 and 0.9 eV too high."}, "notes": ["Only the neutral defect was calculated, though in a crystal with a gap a charged one may cost less.", "The values leave out spin–orbit coupling."], "caution": "The crystal's structure or ground state is in some doubt; see the notes after the results.", "values": {"formation_energy_with_its_atom_put_in_its_element_eV": null, "element_as": null, "change_of_net_moment_muB": null}, "structure": {"cell": {"a": 11.144, "b": 4.035, "c": 12.978, "beta": 114.29}, "sites": [["Sb", "4i", 0.0875, 0, 0.3982], ["Sb", "4i", 0.288, 0, 0.837], ["As", "4i", 0.1145, 0, 0.0117], ["Se", "4i", 0.328, 0, 0.4207], ["Se", "4i", 0.4805, 0, 0.77]], "relaxed_in": "r²SCAN+rVV10", "starting_structure": "a calculated one, made by putting other elements into a structure from the Materials Project or the Crystallography Open Database and relaxing it with the learned potential PET-OMat"}, "ground_state": {"method": "r²SCAN+rVV10", "program": "dft", "energy_above_hull_meV_per_atom": 0, "magnetic_order": "none"}, "notes_on_the_results": {"notes": ["Its energy isn't settled. One Sb lies 9.2 Å away, about as far as the supercell reaches, yet its bond to one Se, which is 6.3 Å from the defect, goes from 2.94 to 3.35 Å. So the distortion may be that of the defect and its copies together, and a lone one's may differ. In a supercell of 60 atoms that repeats every 11.1 Å, the calculation gave 1.33 eV for the vacancy, against grey As (space group R-3m). That is after 0.17 eV was taken off, by an estimate, for electrons or holes that crowd the bands. A lone vacancy's energy in this crystal may be very different, so nothing here counts as a value. A learned potential (PET-OMat) gave DFT its first guess.", "The remaining notes are on the crystal's structure and ground state.", "In r²SCAN+rVV10, a gap as narrow as this crystal's is often half the real one, or less."]}, "run_times": {"this_property": ["The learned potential PET-OMat, relaxations of a supercell with a vacancy (59 atoms, 1 defect position): 42 s on 16 vCPUs (AMD EPYC).", "r²SCAN+rVV10 relaxation in a fixed cell, 5 runs (6 k-points): from 40 s (59 atoms, 7 steps) to 3.4 min (59 atoms, 12 steps) on 16 vCPUs, summing to 8.1 min.", "r²SCAN+rVV10 single point, 8 runs (59 atoms): from 29 s (6 k-points) to 2.2 min (30 k-points) on 16 vCPUs (Intel Xeon), summing to 10 min.", "r²SCAN+rVV10 single point, 2 runs (10 atoms): 7 s (36 k-points) and 51 s (180 k-points) on 4 vCPUs (Intel Xeon 6975P-C).", "Together these used 5.2 vCPU-hours.", "Its runs, timed or not, include those on the perfect crystal, but not any shared ones behind its element's energy."]}}